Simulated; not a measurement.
{"formula": "BaSn3Ge", "space_group": "Cm", "property": "orbital make-up of the electronic states", "method": {"name": "r²SCAN, with Löwdin's projections of the states", "program": "our DFT code", "known_error": "In our tests on 61 crystals, our DFT code and VASP agreed within 0.05 eV on a centre and 1 point on a share nine times in ten, but another choice of orbitals often changes a share by 10 to 60% of itself, and typically moves a centre by 0.1 eV, or by 0.3 for an early metal's d and 0.7 for a metal's p."}, "notes": ["Our DFT code projects the states on free atoms' orbitals, made orthogonal by Löwdin's method, and our own script averages over energy, so counts and shares are approximate.", "A shell's centre is the mean energy of the middle 80% of its filled states, over all its element's atoms, and its marks are the means around their 10% and 90% points. Its count includes its share of the bonds, so a formally empty shell has one too.", "Energies are from the Fermi level, and states are counted down to −17 eV. A shell may have gaps between its marks, so its centre is a mean and needn't be a level. Weight in a distant band can pull a mark far out, and the centre too.", "Densities of states are of both spins, and are converged to about 5%, except beside narrow peaks and in dips. Those at the Fermi level are averaged over about 0.1 eV, so beside a steep edge they take in its tail.", "The rest of the states lies in shells that aren't named, such as most elements' outer s, or in no orbital, as between the atoms. Most metals' empty p shells aren't projected on, so their neighbours' counts and shares take in part of that weight.", "The empty d shell of Ba is projected on for the shares, and not for the counts.", "The d shell of Ba is wide enough to take in part of the neighbours' states, so its weight at the Fermi level can be too high.", "These states are calculated without spin–orbit coupling, which would split Ba 5p and Sn 5p.", "The remaining notes are on the crystal's structure and ground state.", "r²SCAN puts grey tin, the reference for Sn, about 0.1 eV per atom too far below white tin, the metal (against the real difference in Mehl et al., arXiv:2010.07168). So a metal's formation energy can be about 0.1 eV too high for each Sn atom, as our fit to measured intermetallics also finds, with a wide scatter. That changes its energy above the hull only where elemental Sn is a competing phase."], "structure": {"cell": {"a": 11.619, "b": 5.184, "c": 5.374, "beta": 109}, "sites": [["Ba", "2a", 0, 0, 0], ["Sn", "2a", 0.2495, 0, 0.7369], ["Sn", "2a", 0.3945, 0, 0.374], ["Sn", "2a", 0.7487, 0, 0.2988], ["Ge", "2a", 0.6461, 0, 0.711]], "relaxed_in": "r²SCAN", "starting_structure": "a calculated one from the Alexandria database"}, "values": {"filled_shells": {"Ba 5p": {"electrons_per_atom": 6.0, "centre_eV": -14.5, "lower_mark_eV": -14.6, "upper_mark_eV": -14.4}, "Sn 5s": {"electrons_per_atom": 1.6, "centre_eV": -7.09, "lower_mark_eV": -10.2, "upper_mark_eV": -2.2}, "Sn 5p": {"electrons_per_atom": 2.7, "centre_eV": -3.08, "lower_mark_eV": -8.4, "upper_mark_eV": -0.7}, "Ge 4s": {"electrons_per_atom": 1.6, "centre_eV": -8.27, "lower_mark_eV": -10.7, "upper_mark_eV": -2.3}, "Ge 4p": {"electrons_per_atom": 2.8, "centre_eV": -3.42, "lower_mark_eV": -7.7, "upper_mark_eV": -1.0}}, "states_at_the_fermi_level_per_eV_per_atom": 0.36, "mean_states_per_eV_per_atom_in_ranges_from_the_fermi_level": {"−1.5 to 0 eV": 0.43, "−0.3 to 0 eV": 0.34, "0 to 0.3 eV": 0.41, "0 to 1.5 eV": 0.53}, "shares_at_the_fermi_level_percent": {"Sn 5p": 49, "Ba 5d": 18, "Ge 4p": 13, "Sn 5s": 11, "Ge 4s": 4, "the rest": 6}, "states_at_the_fermi_level_per_eV_per_atom_of_its_element": {"Ba 5d": 0.32, "Sn 5s": 0.067, "Sn 5p": 0.29, "Ge 4s": 0.072, "Ge 4p": 0.23}}, "ground_state": {"method": "r²SCAN", "program": "our DFT code", "energy_above_hull_meV_per_atom": 121, "magnetic_order": "none"}, "notes_on_the_results": {"notes": ["Within 1.5 eV of the Fermi level the density of states, per eV and atom and averaged over about 0.1 eV, is highest (0.73) at +1.25 eV. Within 1.5 eV of the Fermi level it is lowest (0.32) at −0.10 eV.", "The remaining notes are on the crystal's structure and ground state.", "The crystal's relaxation began in space group P1 with 5 atoms in the primitive cell, and ended within 0.03 Å of the higher symmetry of space group Cm."]}, "run_times": {"this_property": ["Our DFT code, r²SCAN single point with density of states, 2 runs (5 atoms, 392 k-points, 2,184-point k-mesh for the density of states): 61 to 63 s each on 16 vCPUs (AMD EPYC).", "Of these, the runs added for the analysis of the shells (methods run: r²SCAN) used 16 vCPU-minutes.", "Of these, the runs added for the analysis of the Fermi level (methods run: r²SCAN) used 17 vCPU-minutes.", "A calculation may also rest on runs that weren't added for it."]}}